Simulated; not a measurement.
{"step": "AlH2* → AlH* + H*", "face": "IrAl(110)", "about": "Part of a network of reactions for the thermal atomic layer deposition of IrAl on itself. The slab was cut from the crystal at rev-vdW-DF2's lattice (a = 3.006 Å), and is 6.5 Å thick, with its lowest 50% of atoms held and Al and Ir outermost. In rev-vdW-DF2 it had the lowest surface energy, by only 1 to 3%, of 8 endings of 5 low-index faces that aren't polar, each in its smallest cell, at chemical potentials midway between those of the film's equilibria with its two neighbouring solids. In rev-vdW-DF2's tests of this slab with Cl, CO and an adatom, a finer k-mesh than the energies' moved an energy of adsorption by up to 0.04 eV (2.2%), a wider cell (where the site was the same) by 0.02 eV (1.0%), and more held layers by 0.08 eV (4.1%), where the percentages are of those energies' mean size.", "method": "Plane-wave PAW DFT in our DFT code. rev-vdW-DF2 made the structures and vibrations, from starts that learned potentials proposed, and r²SCAN+rVV10, optB88-vdW and RPBE are single points on those structures. optB88-vdW is close kin to rev-vdW-DF2, so their agreement shows little, and RPBE has no dispersion, so it binds large fragments too weakly. A star marks what is adsorbed. Each fragment is alone in its cell on a clean face, where a film that grows is crowded and rough. Energies are electronic, with no zero-point energy unless they say so. The slab is Al32Ir32, with its lowest 32 atoms held, in a cell of 1.02 nm² by 22.5 Å, with a dipole correction. Its k-mesh is 2×2 shifted for structures and 3×3 for energies, which are extrapolated from a Gaussian smearing of 0.2 eV. Each energy had a search for lower electronic states. rev-vdW-DF2's also tested for a magnet, and the other methods have spin only where it found one. Wavenumbers are with the slab held still, so by the reduced mass the stretch of a bond to one of its atoms is too low, by up to about half where that atom is much the lighter. Reactants and products are each at their lowest found, and apart, from runs that aren't among those timed here. Atoms count as bonded within 1.22 times the sum of their covalent radii plus 0.1 Å, and hollows of different stacking aren't told apart.", "search": "The learned potential PET-MAD began 18 scans and 40 guesses with the bonds half made, and refined the lowest, which it also tried at 24 other places. Another learned potential climbed from 32 copies of the lowest tops. DFT tried 1 of the lowest paths, and a lower one may exist. Moves between sites and conformers are taken to be faster than the step. One calculator jumped between all these structures, which is the likely cause of any warning on its trajectory's energy.", "known_errors": ["Against 15 barriers of small molecules on Ru, Rh, Ir and NiAl, derived from measurements (three are those of functionals that match molecular beams, one of them RPBE), the mean absolute error was 0.41 eV (46% of the mean size) in rev-vdW-DF2, 0.50 (55%) in r²SCAN+rVV10, 0.35 (39%) in optB88-vdW and 0.16 (18%) in RPBE. On average rev-vdW-DF2 put the 7 from the gas 0.56 eV (77%) too low, the 5 splittings on the surface 0.29 eV (31%) too low and the 3 recombinations 0.28 eV (22%) too high. In rev-vdW-DF2, 29 differences between them of over 0.2 eV (0.87 on average) were 58% off, and 86% had the right sign. So rev-vdW-DF2 missed our pass mark (0.2 eV and 25%, with differences under 50% off and 85% right in sign). RPBE met it. Trends between faces are barely tested. No measured case had a halogen, a precursor or a large ligand, or was on Mo or a silicide.", "In all 26 whole reactions that were checked against tabulated enthalpies (of metal halides, carbonyls and RuO₄), all four methods put the way from the gaseous precursor to the film too far uphill, by a mean 1.6 to 1.9 eV a molecule (47% to 57% of the mean size). Their spread doesn't show this error, and how it's shared among the steps is unknown.", "A random 162 steps were searched again on PET-MAD alone, about three times as hard and from another seed. In rev-vdW-DF2 its top was over 0.1 eV lower (about 14% of a typical barrier) in 24, and that much higher in 11. Only 10 of the lower ones were converged saddles that lead to the products, and those were at most 0.5 eV lower.", "As a test of the program alone, VASP made r²SCAN+rVV10 single points on the same structures for 1099 steps of smaller fragments without spin. Its barriers differed from our DFT code's by a mean 0.004 eV (0.6% of their mean size), and by at most 0.03."], "outcome": "The top is a saddle that was converged on DFT's forces, with a negative curvature along its mode. DFT relaxations from its two sides gave the structures before and after it. Those could stop at 0.05 eV/Å, so either may be a shelf and no true minimum. The Al–H distance is already 2.12 Å in the minimum before this saddle, as such a bond is stretched in the reactant too.", "top_above_the_reactants_eV": {"rev-vdW-DF2": 0.16, "r²SCAN+rVV10": 0.18, "optB88-vdW": 0.18, "RPBE": 0.17, "range": "0.02 eV, 12% of their mean size (0.02 eV without RPBE)"}, "reaction_energy_eV": {"rev-vdW-DF2": -0.08, "r²SCAN+rVV10": -0.04, "optB88-vdW": -0.08, "RPBE": -0.06, "range": "0.04 eV, of values near zero (0.04 eV without RPBE)", "signs": "agree"}, "rates": {"about": "By transition-state theory, at kT/h over the highest in free energy of the top and the two sides, with no tunnelling, diffusion or count of equivalent paths. Where two fragments meet, a constant is per site, and is to be multiplied by both coverages. The adsorbate's atoms vibrate harmonically on a rigid slab, with imaginary modes and those under 50 cm⁻¹ raised to that, which understates the entropy of what is loosely bound.", "°C": [200, 300, 400], "forward": {"rev-vdW-DF2_zero_point_change_to_the_top_eV": -0.06, "rev-vdW-DF2_prefactor_over_the_top_at_300_°C_per_s": "9.9e+12", "log10_rate_constant_per_s": {"rev-vdW-DF2": [11.9, 12.2, 12.3], "r²SCAN+rVV10": [11.7, 12.0, 12.2], "optB88-vdW": [11.7, 12.0, 12.2], "RPBE": [11.8, 12.1, 12.2], "range": [0.2, 0.2, 0.1], "range_without_RPBE": [0.2, 0.2, 0.1]}}, "backward": {"rev-vdW-DF2_zero_point_change_to_the_top_eV": -0.05, "rev-vdW-DF2_prefactor_over_the_top_at_300_°C_per_s": "5.9e+12", "log10_rate_constant_per_s": {"rev-vdW-DF2": [10.8, 11.2, 11.4], "r²SCAN+rVV10": [10.9, 11.2, 11.5], "optB88-vdW": [10.5, 10.9, 11.2], "RPBE": [10.8, 11.2, 11.5], "range": [0.4, 0.3, 0.3], "range_without_RPBE": [0.4, 0.3, 0.3]}}}, "in_rev-vdW-DF2": {"apart": {"AlH2*": "Al to 2 Al and 2 Ir; H to 1 Ir", "AlH*": "Al to 2 Al and 2 Ir", "H*": "H to 1 Ir"}, "along_the_path": {"before": {"eV_against_the_top_on_the_structures_mesh": -0.17, "parting_Al1–H2_Å": 2.12, "bonded": "Al to 2 Al and 2 Ir; H to 1 Ir"}, "top": {"eV_against_the_top_on_the_structures_mesh": 0.0, "parting_Al1–H2_Å": 2.97, "bonded": "Al to 2 Al and 2 Ir; H to 1 Ir"}, "after": {"eV_against_the_top_on_the_structures_mesh": -0.01, "parting_Al1–H2_Å": 3.18, "bonded": "Al to 2 Al and 2 Ir; H to 2 Ir"}}, "at_the_top": {"bonds_to_the_slab_Å": {"Al1–Ir(s)": [2.43, 2.49], "Al1–Al(s)": [2.92, 2.92], "H2–Ir(s)": [1.7]}, "own_bonds_Å": {"Al1–H3": 1.59}, "bader_charge_e": 1.09, "bader_charges_e": {"Al1": 1.91, "H2": -0.13, "H3": -0.69}, "work_function_eV": {"clean": 5.22, "with_it": 5.08}, "d_band_centre_of_the_bonded_atoms_when_clean_eV": -1.69, "largest_move_of_a_slab_atom_Å": 0.19, "wavenumbers_cm-1": "348i 132 186 194 341 406 469 1618 1881", "structure_Å": "Al1 0.00 0.00 1.83; H2 -1.75 -2.28 1.08; H3 -0.04 -0.04 3.42; Al(s) -1.84 1.21 -0.09; Al(s) 1.75 -1.33 -0.09; Ir(s) -0.93 -1.32 -0.06; Ir(s) 0.81 1.14 -0.16"}}, "notes_on_the_results": {"doubts": ["AlH2* is 0.77 eV higher in rev-vdW-DF2 in the lowest pose found with no bond past the usual limit."]}, "run_times": ["a search for a fragment's poses with the learned potential PET-MAD (67 atoms): 78 s on 16 vCPUs (AMD EPYC).", "a search for a step's saddles with the learned potential PET-MAD (67 atoms): 420 s on 16 vCPUs (AMD EPYC).", "rev-vdW-DF2 search for a saddle and its ends in our DFT code, with the learned potential PET-MAD choosing the steps, 2 runs (67 atoms): 131 to 361 s each on 16 vCPUs (AMD EPYC, Intel Xeon).", "rev-vdW-DF2 relaxation of a slab in our DFT code (64 atoms): 18 s on 16 vCPUs (AMD EPYC).", "rev-vdW-DF2 single point on a slab in our DFT code, with a search for lower electronic states, 3 runs (64 to 67 atoms): 18 to 183 s each on 16 vCPUs (AMD EPYC).", "r²SCAN+rVV10 single point on a slab in our DFT code, with a search for lower electronic states, 2 runs (64 to 67 atoms): 67 to 73 s each on 16 vCPUs (AMD EPYC).", "optB88-vdW single point on a slab in our DFT code, with a search for lower electronic states, 2 runs (64 to 67 atoms): 24 to 31 s each on 16 vCPUs (AMD EPYC).", "RPBE single point on a slab in our DFT code, with a search for lower electronic states, 2 runs (64 to 67 atoms): 18 to 19 s each on 16 vCPUs (AMD EPYC).", "searches for saddles and their ends with a learned potential, and not DFT (67 atoms): 3 s on one shared H100.", "rev-vdW-DF2 force constants of an adsorbate by finite differences in our DFT code (67 atoms): 168 s on 16 vCPUs (AMD EPYC)."]}